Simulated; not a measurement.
{"title": "Dissociative adsorption, on bare InAs(110): Ti(NMe₂)₄ dissociates at its bond to NMe₂", "sort": "dissociative adsorption", "process": "Steps of this sort occur in chemical vapour and atomic layer deposition. These molecules and this surface are one of many combinations that were calculated for comparison, and need not be a working process.", "equation": "Ti(NMe₂)₄ → Ti(NMe₂)₃* + NMe₂*", "notation": "A star marks what is bound to the surface. NMe₂ is dimethylamido.", "surface": "bare InAs(110)", "molecules": ["Ti(NMe₂)₄, tetrakis(dimethylamido)titanium (TDMAT)"], "series": [{"series": "on several surfaces: Ti(NMe₂)₄ dissociates at its bond to NMe₂", "what_changes": "the surface", "here": "bare InAs(110)"}, {"series": "on bare InAs(110): M(NMe₂)₄ dissociates at its bond to NMe₂", "what_changes": "the central atom M", "here": "Ti"}, {"series": "on bare InAs(110): TiL₄ dissociates at its bond to L", "what_changes": "the ligand L", "here": "NMe₂"}], "method": {"slab": "The slab was cut from the bulk crystal, with 5 atomic layers and a bare, relaxed back. The lowest 2 are held. The cell has r²SCAN+rVV10's own lattice constants. For this record DFT relaxed all but the 24 held atoms of the slab's 60 (In₃₀As₃₀), in a periodic cell of 12.90 by 12.16 Å at 90° (1.57 nm²) that is 27.5 Å high.", "dft": "Plane-wave PAW DFT in our DFT code, with a cutoff of 510 eV (around which the plane waves fade out), a 2×2 mesh of k-points shifted from Γ by 0.5 and 0.5 of a step, Gaussian smearing of 0.01 eV and a dipole correction. Each gas is one molecule in a box, at the same cutoff. Structures were converged on r²SCAN+rVV10's own forces, to 0.03 eV/Å unless a doubt says otherwise, by our optimiser, in which a learned potential only chooses the next point. Each energy is then a single point with a search for lower electronic states, magnetic ones included. The values in HSE06-D3(BJ), rev-vdW-DF2, RPBE and ωB97M-V are such single points on r²SCAN+rVV10's structures, and not those methods' own minima or saddles. RPBE has no dispersion term, so can put a state that dispersion binds, as it does a large adsorbed molecule, far too high.", "search": "Paths were searched with the potential PET-MAD (PET-MAD-S 1.6, learned from r²SCAN without spin), with D3(BJ) added. From 4 choices of reacting atoms it relaxed 224 poses with the bonds half made, tried to climb from 32 of them to saddles, and drove the bonds from 20 other starts, and found 13 paths, repeats included. The choices were of these sorts: with the molecule's Ti brought to an As atom bonded to three In, and its N to an In atom bonded to three As, across the bond between those; with the molecule's Ti brought to an As atom bonded to four In, and its N to an In atom bonded to three As, across the bond between those. A second learned potential made 173 further searches for saddles and relaxed 200 poses of the adsorbed gas. The path that is given began as the second potential's proposal. 2 of the lowest paths were then tried in DFT. The record gives one that runs downhill from the gas if there is one, and otherwise the lowest, preferring those without side reactions. Each saddle has a negative curvature in DFT, and was followed down on both sides. A lower path, or another reaction altogether, may exist. Any barrier between the gas and the path's start wasn't searched for in DFT.", "zero_point_terms": "They are harmonic, from the vibrations of 19 atoms at and around the reacting bonds, with all the others held. Each is for r²SCAN+rVV10's own states, and needn't suit a method whose value is between others. None is given for a value whose free molecule isn't wholly among those atoms.", "warnings": "The optimiser's points go through the program's interface for dynamics, which can warn of a trajectory's energy whenever the search jumps to an unrelated structure. A real change of electronic state at a given structure shows against its single point, and is then listed as a doubt."}, "known_errors": ["This sort of step missed our check against measurements. Against 2 measured activation energies of water's and methanol's sticking on Si(001), with zero-point terms added, r²SCAN+rVV10 was off by 0.45 eV on average (123% of their mean size), and too low in each. On the same structures the error was 0.27 eV (74%) in HSE06-D3(BJ), 0.33 eV (92%) in rev-vdW-DF2, 0.15 eV (40%) in RPBE. An apparent activation energy of sticking is only a rough measure of the saddle's energy from the gas. No precursor was checked.", "In 97 random steps of this kind, searched with one potential, a second search with twice the tries found a path more than 0.1 eV lower, or one with no barrier, in 16, where barriers averaged 0.9 eV. Three slower ones hadn't ended, and neither search can find a mechanism that wasn't among its routes.", "On our structures, mostly of non-metals, VASP's single points repeated 133 of r²SCAN+rVV10's barriers to 0.008 eV on average (1% of their mean size), and 159 reaction energies to 0.012 eV (1%). A finer k-mesh moved such values by under 0.01 eV on average (under 1%), and by 0.17 eV at most.", "Energies are electronic ones, extrapolated to no smearing, with no zero-point, thermal or entropy terms and no spin–orbit coupling. They hold for this slab and coverage, and the slab's size wasn't varied for this case."], "doubts": ["Some of these results are doubtful; see the notes after them."], "reacting_bonds": {"site_and_mechanism": "with the molecule's Ti brought to an As atom bonded to three In, and its N to an In atom bonded to three As, across the bond between those", "bonds_to_form": ["Ti61–As55", "N72–In49"], "bonds_to_break": ["Ti61–N72"], "bonds_free_to_break_or_stay": ["As55–In49"]}, "outcome": "One saddle was found on the path.", "values": [{"quantity": "barrier, for a later part of the step", "definition": "The energy of the saddle less that of the adsorbed complex. The path itself starts 0.42 eV above the latter, and no barrier between those two was calculated.", "eV": {"r²SCAN+rVV10": 0.51, "HSE06-D3(BJ)": 0.45, "rev-vdW-DF2": 0.54, "RPBE": 0.75, "ωB97M-V": 0.55}, "agreement": "The slab's 4 methods with dispersion span 0.10 eV, or 20% of r²SCAN+rVV10's value.", "zero_point_term_to_add_eV": {"r²SCAN+rVV10": 0.0}}, {"quantity": "saddle's energy from the gas, for a later part of the step", "definition": "The energy of the saddle less that of the reactants apart. It's negative where the saddle lies below the gas's level.", "eV": {"r²SCAN+rVV10": -0.82, "HSE06-D3(BJ)": -1.06, "rev-vdW-DF2": -0.46, "RPBE": 1.34, "ωB97M-V": -0.92}, "agreement": "The slab's 4 methods with dispersion agree on the sign, and span 0.60 eV, or 73% of r²SCAN+rVV10's value. RPBE, without dispersion, has the opposite sign to r²SCAN+rVV10."}, {"quantity": "reverse barrier, for a part of the step", "definition": "The energy of the saddle less that of the path's end.", "eV": {"r²SCAN+rVV10": 0.1, "HSE06-D3(BJ)": 0.16, "rev-vdW-DF2": 0.12, "RPBE": 0.22, "ωB97M-V": 0.12}, "agreement": "The slab's 4 methods with dispersion span 0.06 eV.", "zero_point_term_to_add_eV": {"r²SCAN+rVV10": 0.02}}, {"quantity": "largest rise", "definition": "Each method's own largest rise from one state to a later one, between the reactants and the products, among the states that it calculated. In r²SCAN+rVV10 it's from the adsorbed complex to the saddle.", "eV": {"r²SCAN+rVV10": 0.51, "HSE06-D3(BJ)": 0.45, "rev-vdW-DF2": 0.54, "RPBE": 1.34, "ωB97M-V": 0.55}, "agreement": "The slab's 4 methods with dispersion span 0.10 eV, or 20% of r²SCAN+rVV10's value.", "zero_point_term_to_add_eV": {"r²SCAN+rVV10": 0.0}}, {"quantity": "adsorption energy", "definition": "The energy of the adsorbed complex less that of the reactants apart. It's negative where the gas binds, before it reacts. Only places near the reacting sites were searched.", "eV": {"r²SCAN+rVV10": -1.33, "HSE06-D3(BJ)": -1.51, "rev-vdW-DF2": -1.0, "RPBE": 0.6, "ωB97M-V": -1.47}, "agreement": "The slab's 4 methods with dispersion agree on the sign, and span 0.51 eV, or 38% of r²SCAN+rVV10's value. RPBE, without dispersion, has the opposite sign to r²SCAN+rVV10."}, {"quantity": "reaction energy", "definition": "The energy of the path's end less that of the reactants apart. It's negative where the step releases energy. The product is the minimum in which this path ends, and may not be the lowest.", "eV": {"r²SCAN+rVV10": -0.93, "HSE06-D3(BJ)": -1.22, "rev-vdW-DF2": -0.58, "RPBE": 1.12, "ωB97M-V": -1.03}, "agreement": "The slab's 4 methods with dispersion agree on the sign, and span 0.64 eV, or 69% of r²SCAN+rVV10's value. RPBE, without dispersion, has the opposite sign to r²SCAN+rVV10."}], "notes": ["A separate search over sites and conformers found no product of this equation alone that lies more than 0.05 eV below this path's.", "No rate is given, since the barrier or the vibrations that were calculated don't support one."], "states": {"about": "All of these are r²SCAN+rVV10's, unless a key names another method. An atom's number is its place in the cell, and a bonded neighbour is any atom within about 1.3 times the sum of the covalent radii, which at a saddle can be a mere contact. Energies count from the surface before the step, with any arriving gas far away. An imaginary wavenumber is from DFT's curvature along a direction that the optimiser's model gave, so its size is a lower limit. A slab's gap and edges are those of the whole thin slab at its k-points, surface states and underside included, so they aren't the material's own. Those points omit Γ, so they can overstate even the slab's gap, and serve only to compare states. Where a molecule has no bound empty level, its LUMO is a state of its box. The dipole is the whole cell's, and is positive where its positive end is on top.", "in_order": [{"state": "the surface before the step", "is": "a minimum", "lengths_Å": {"As55–In49": 2.61}, "bonded_neighbours_Å": {"In49": "As43 2.60, As55 2.61, As59 2.61", "As55": "In51 2.61, In49 2.61, In40 2.66"}, "bader_charges_e": {"In49": 0.74, "As55": -0.68}, "gap_eV": {"r²SCAN+rVV10": 1.69, "HSE06-D3(BJ)": 2.0}, "band_edges_from_the_vacuum_eV": {"r²SCAN+rVV10": {"highest_filled": -5.4, "lowest_empty": -3.71}, "HSE06-D3(BJ)": {"highest_filled": -5.54, "lowest_empty": -3.54}}, "dipole_e_Å": 0.0}, {"state": "the arriving gas", "is": "a molecule of TiC₈H₂₄N₄", "lengths_Å": {"Ti61–N72": 1.91}, "bonded_neighbours_Å": {"Ti61": "N72 1.91, N90 1.91, N81 1.91, N63 1.91", "N72": "C71 1.44, C73 1.45, Ti61 1.91"}, "bader_charges_e": {"Ti61": 2.07, "N72": -1.22}, "homo_lumo_gap_eV": {"r²SCAN+rVV10": 3.47, "HSE06-D3(BJ)": 4.55}}, {"state": "the adsorbed complex", "is": "a minimum off the path, the lowest that was found with the gas whole, which may lie at another site", "energy_eV": -1.33, "lengths_Å": {"Ti61–N72": 1.89, "N63–In49": 2.3, "C64–In49": 3.04}, "bonded_neighbours_Å": {"In49": "N63 2.30, As55 2.63, As59 2.63, As43 2.69", "Ti61": "N81 1.89, N72 1.89, N90 1.91, N63 2.09", "N63": "C64 1.47, C62 1.47, Ti61 2.09, In49 2.30", "C64": "H69 1.09, H68 1.10, H70 1.10, N63 1.47", "N72": "C71 1.45, C73 1.45, Ti61 1.89"}, "bader_charges_e": {"In49": 0.93, "Ti61": 2.05, "N63": -1.23, "C64": 0.32, "N72": -1.21, "sum over the atoms from the gas": 0.07}, "gap_eV": {"r²SCAN+rVV10": 1.67, "HSE06-D3(BJ)": 2.0}, "dipole_e_Å": 0.96, "other_bonds_since_the_reactants": "In49–N63 formed"}, {"state": "the path's start", "is": "a minimum", "energy_eV": -0.91, "lengths_Å": {"Ti61–As55": 2.75, "N72–In49": 2.21, "Ti61–N72": 2.38, "As55–In49": 2.61}}, {"state": "the saddle", "is": "a saddle", "energy_eV": -0.82, "lengths_Å": {"Ti61–As55": 2.66, "N72–In49": 2.14, "Ti61–N72": 3.06, "As55–In49": 2.64}, "angles_deg": {"N72–Ti61–As55": 72, "In49–As55–Ti61": 93, "Ti61–N72–In49": 93, "As55–In49–N72": 89}, "imaginary_wavenumber_per_cm": 35, "bonded_neighbours_Å": {"In49": "N72 2.14, As59 2.62, As55 2.64, As43 2.66", "As55": "In51 2.59, In40 2.63, In49 2.64, Ti61 2.66", "Ti61": "N81 1.89, N90 1.89, N63 1.91, As55 2.66", "N72": "C71 1.45, C73 1.46, In49 2.14"}, "bader_charges_e": {"In49": 1.01, "As55": -0.98, "Ti61": 1.98, "N72": -1.17, "sum over the atoms from the gas": 0.01}, "gap_eV": {"r²SCAN+rVV10": 1.56, "HSE06-D3(BJ)": 2.0}, "dipole_e_Å": 0.64}, {"state": "the path's end", "is": "a minimum", "energy_eV": -0.93, "lengths_Å": {"Ti61–As55": 2.63, "N72–In49": 2.11, "Ti61–N72": 4.17, "As55–In49": 2.7}, "bonded_neighbours_Å": {"In49": "N72 2.11, As59 2.62, As43 2.68, As55 2.70", "As55": "In51 2.61, In40 2.65, In49 2.70, Ti61 2.63", "Ti61": "N90 1.88, N81 1.88, N63 1.88, As55 2.63", "N72": "C71 1.44, C73 1.45, In49 2.11"}, "bader_charges_e": {"In49": 1.04, "As55": -0.99, "Ti61": 1.95, "N72": -1.17, "sum over the atoms from the gas": 0.03}, "gap_eV": {"r²SCAN+rVV10": 1.24, "HSE06-D3(BJ)": 1.84}, "dipole_e_Å": 0.65}]}, "structures": {"about": "Positions in Å of the reacting groups and the atoms that hold them, with the vacuum along +z. The slab is periodic in its plane, so two bonded atoms may be printed a cell apart. The minima and saddles are r²SCAN+rVV10's.", "the path's start": "In40 6.46 3.09 12.68; As43 4.28 -1.52 12.80; In49 4.19 0.30 14.73; In51 8.69 0.39 14.34; As55 6.45 1.60 14.83; As59 2.08 1.80 15.11; Ti61 5.95 1.75 17.53; C62 8.26 3.28 18.74; N63 7.36 3.12 17.60; C64 7.67 4.15 16.64; H65 7.98 2.63 19.56; H66 9.30 3.08 18.45; H67 8.22 4.32 19.10; H68 7.55 5.15 17.09; H69 7.03 4.10 15.76; H70 8.72 4.07 16.29; C71 5.64 -1.35 16.80; N72 4.76 -0.18 16.80; C73 3.60 -0.52 17.62; H74 5.14 -2.24 16.39; H75 6.54 -1.18 16.20; H76 5.96 -1.61 17.82; H77 2.83 0.25 17.54; H78 3.87 -0.64 18.68; H79 3.15 -1.48 17.30; C80 7.84 0.11 18.77; N81 6.55 0.74 19.02; C82 6.04 0.47 20.33; H83 8.19 0.34 17.76; H84 7.78 -0.98 18.86; H85 8.60 0.48 19.46; H86 5.09 0.98 20.49; H87 5.89 -0.61 20.49; H88 6.74 0.82 21.11; C89 3.33 2.55 18.74; N90 4.41 2.83 17.82; C91 4.31 4.18 17.31; H92 3.44 1.57 19.20; H93 3.31 3.30 19.54; H94 2.36 2.58 18.23; H95 5.09 4.38 16.58; H96 3.34 4.33 16.81; H97 4.40 4.93 18.11", "the saddle": "In40 6.44 3.06 12.73; As43 4.28 -1.50 12.80; In49 4.13 0.23 14.82; In51 8.68 0.37 14.35; As55 6.43 1.54 14.87; As59 2.07 1.83 15.11; Ti61 6.26 2.00 17.48; C62 8.80 3.28 18.52; N63 7.71 3.24 17.57; C64 7.82 4.34 16.64; H65 8.66 2.53 19.29; H66 9.76 3.12 18.02; H67 8.84 4.26 19.01; H68 7.77 5.31 17.15; H69 7.03 4.30 15.88; H70 8.79 4.29 16.10; C71 5.43 -1.51 16.92; N72 4.48 -0.41 16.83; C73 3.28 -0.78 17.57; H74 5.02 -2.46 16.55; H75 6.33 -1.29 16.34; H76 5.74 -1.68 17.96; H77 2.50 -0.03 17.46; H78 3.50 -0.89 18.64; H79 2.87 -1.75 17.23; C80 8.04 0.08 18.50; N81 6.81 0.78 18.82; C82 6.21 0.34 20.05; H83 8.48 0.47 17.57; H84 7.87 -1.00 18.38; H85 8.79 0.22 19.29; H86 5.30 0.91 20.27; H87 5.95 -0.72 20.03; H88 6.90 0.49 20.89; C89 3.61 2.43 18.52; N90 4.72 3.04 17.81; C91 4.48 4.45 17.56; H92 3.81 1.38 18.70; H93 3.45 2.93 19.49; H94 2.68 2.50 17.94; H95 5.33 4.91 17.05; H96 3.59 4.57 16.93; H97 4.30 5.00 18.49", "the path's end": "In40 6.43 3.03 12.77; As43 4.29 -1.46 12.83; In49 4.07 0.20 14.92; In51 8.65 0.37 14.36; As55 6.41 1.55 14.97; As59 2.03 1.86 15.09; Ti61 6.80 2.42 17.43; C62 9.58 3.20 18.45; N63 8.41 3.37 17.63; C64 8.45 4.56 16.81; H65 9.50 2.30 19.05; H66 10.49 3.13 17.83; H67 9.70 4.06 19.13; H68 8.54 5.47 17.42; H69 7.53 4.65 16.21; H70 9.31 4.52 16.12; C71 4.94 -1.89 16.89; N72 4.11 -0.71 16.82; C73 2.85 -0.92 17.49; H74 4.48 -2.78 16.42; H75 5.90 -1.72 16.40; H76 5.14 -2.18 17.94; H77 2.22 -0.03 17.42; H78 3.02 -1.12 18.56; H79 2.28 -1.78 17.10; C80 8.03 0.05 18.23; N81 6.91 0.92 18.54; C82 6.06 0.40 19.59; H83 8.68 0.51 17.47; H84 7.68 -0.92 17.84; H85 8.65 -0.14 19.11; H86 5.28 1.12 19.84; H87 5.58 -0.53 19.28; H88 6.65 0.20 20.50; C89 4.12 2.79 17.99; N90 5.36 3.54 17.89; C91 5.20 4.95 18.16; H92 4.28 1.73 17.74; H93 3.71 2.84 19.01; H94 3.37 3.17 17.30; H95 6.14 5.48 18.05; H96 4.46 5.40 17.47; H97 4.82 5.11 19.18"}, "notes_on_the_results": {"doubts": ["The path's start lies 0.42 eV above the adsorbed complex. No path up to it was converged, so a higher saddle may lie there. Or a much easier way may start from that complex.", "At the path's start Ti61–N72 parted already. No saddle was located for that, and one may lie higher."]}, "run_times": ["search for the step's paths with the learned potential PET-MAD and D3(BJ) (97 atoms): 5,195 s on 16 vCPUs (AMD EPYC).", "first guesses at the step's saddles with the learned potential PET-MAD and D3(BJ) (97 atoms): 354 s on 16 vCPUs (Intel Xeon).", "searches for saddles and their ends with a learned potential, and not DFT, 3 runs (97 atoms): 23 to 531 s each on one shared H100.", "turning groups about their bonds, with no energies: 2 s on 4 vCPUs (Intel Xeon).", "relaxations with a learned potential, and not DFT, 2 runs (97 atoms): 36 to 48 s each on one shared H100.", "checks of the proposed structures with the learned potential PET-MAD and D3(BJ), 2 runs (97 atoms): 33 to 259 s each on 8 vCPUs (AMD EPYC).", "r²SCAN+rVV10 relaxation in our DFT code, with the learned potential PET-MAD choosing the steps, 9 runs (60 to 97 atoms): 49 to 363 s each on 16 vCPUs (AMD EPYC).", "r²SCAN+rVV10 single point in our DFT code, with a search for lower electronic states, 12 runs (60 to 97 atoms): 115 to 780 s each on 16 vCPUs (AMD EPYC, Intel Xeon).", "r²SCAN+rVV10 relaxation of a molecule in our DFT code, with the learned potential PET-MAD choosing the steps (37 atoms): 38 s on 16 vCPUs (AMD EPYC).", "r²SCAN+rVV10 single point of a molecule in our DFT code, with a search for lower electronic states (37 atoms): 40 s on 16 vCPUs (AMD EPYC).", "r²SCAN+rVV10 search for saddles and their ends in our DFT code, with the learned potential PET-MAD choosing the steps (97 atoms): 2,138 s on 16 vCPUs (AMD EPYC).", "search for the lowest product with the learned potential PET-MAD and D3(BJ) (97 atoms): 548 s on 16 vCPUs (AMD EPYC).", "rev-vdW-DF2 single point of a molecule in our DFT code, with a search for lower electronic states (37 atoms): 34 s on 16 vCPUs (AMD EPYC).", "RPBE single point of a molecule in our DFT code, with a search for lower electronic states (37 atoms): 15 s on 16 vCPUs (AMD EPYC).", "HSE06-D3(BJ) single point of a molecule in our DFT code, with a search for lower electronic states (37 atoms): 10 s on one H200.", "ωB97M-V single point of a molecule in our DFT code, with a search for lower electronic states (37 atoms): 20 s on one H200.", "rev-vdW-DF2 single point in our DFT code, with a search for lower electronic states (60 atoms): 76 s on 16 vCPUs (AMD EPYC).", "RPBE single point in our DFT code, with a search for lower electronic states (60 atoms): 66 s on 16 vCPUs (AMD EPYC).", "HSE06-D3(BJ) single point in our DFT code, with a search for lower electronic states (60 atoms): 32 s on one H200.", "ωB97M-V single point in our DFT code, with a search for lower electronic states (60 atoms): 4,059 s on 16 vCPUs (Intel Xeon).", "rev-vdW-DF2 single points on 3 structures in our DFT code, with a search for lower electronic states (97 atoms): 695 s on 16 vCPUs (AMD EPYC 9755).", "RPBE single points on 3 structures in our DFT code, with a search for lower electronic states (97 atoms): 534 s on 16 vCPUs (Intel Xeon 6975P-C).", "HSE06-D3(BJ) single points on 3 structures in our DFT code, with a search for lower electronic states (97 atoms): 84 s on one H100.", "ωB97M-V single points on 3 structures in our DFT code, with a search for lower electronic states (97 atoms): 293 s on one H100.", "r²SCAN+rVV10 force constants by finite differences in our DFT code, 5 runs (37 to 97 atoms): 607 to 5,346 s each on 16 vCPUs (AMD EPYC, Intel Xeon)."]}